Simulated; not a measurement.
{"series": "H₂ molecules in amorphous In–Ga–Zn oxides in which Zn is 1/5 of the cations", "what_changes": "how much of the rest is Ga, in place of In, and the rate of cooling where the members' names differ in it", "about": "These values are gathered from the members' own records, and the series may have further members that aren't given here. A pair of members is compared in the methods that have both. The methods disagree on it if two put it in opposite orders, each by more than any stated margin, and it's otherwise too close to tell if one is within that margin. Signs are counted likewise. A percentage is null where the mean size is within the margin. Agreement between methods doesn't show that they're right.", "quantities": [{"quantity": "the mean over sites of the formation energy at charge 0, where H₂ stays whole, in eV", "methods_and_checks": ["Plane-wave PAW DFT, in periodic amorphous cells of about 72 metal atoms that a learned potential quenched and r²SCAN relaxed. r²SCAN found the structures, and the hybrids are single points there. DD-PBE0 has 1/ε∞ of exact exchange, and HISS is a double range-separated hybrid. \"HSE06, relaxed\" is no single point, but has each structure converged again in HSE06. At each charge DFT relaxed starting structures about the site, and for a full shell that stayed there a learned potential proposed more. The lowest form at the site was taken, which needn't be the lowest in the cell. Where hops were searched, it then settled, step by step, into any lower minimum that it reaches with its electrons kept, either over less than 0.2 eV or, if that minimum is no hop away, by a way no higher than its lowest hop. Values are for the settled form unless they say otherwise. Only intact H₂ was searched, and a split pair may lie lower. Its turning is treated as a harmonic vibration, which is crude in a wide void. A formation energy has the Fermi level at the conduction edge, counts O from ½O₂ and H from ½H₂ at rest, and has Kumagai and Oba's correction for a charge's images. A level (q/q′) is the Fermi level at which those charges tie. Levels are counted from the same method's conduction edge in the perfect cell, with its atoms at rest, so a negative one is in the gap and a positive one in the band. A site that has no such form, as one that traps nothing, has no value. Two sites of a cell that give the same values, as where they lead to one form, count once. The methods share their sites, so they can agree on a difference that is only the sites' scatter, and the margin is only about one standard error of a difference. From each method's conduction edge, 29 levels lay on average 0.57 eV higher in r²SCAN than in the RPA with G₀W₀'s edge, and 0.40 higher in HSE06 (19 and 14% of G₀W₀'s gap). DD-PBE0's and HISS's differed from the RPA's by 2 and 5% of it (root mean squares), though their gaps are 17% wider. In a larger sample r²SCAN's offset from the RPA was about 60% greater in Ga₂O₃ than in In-rich films, and HSE06's 35% (from seven and eight levels), so both probably understate a fall in levels with Ga. Shallow forms may ionise in a larger cell, and are commonest in films with little Ga. We found no measured energy of H₂ in such a film, so that is unchecked. In crystalline ZnO, r²SCAN's harmonic H–H stretch was 1.4% under the one that measured lines imply."], "members": [{"member": "In:Ga:Zn = 3:1:1, cooled at 10 K/ps", "note": "Over 8 of 8 sites, with a standard error of about 0.03.", "r²SCAN": 0.11, "HSE06": 0.21, "DD-PBE0": 0.2, "HISS": 0.16, "HSE06, relaxed": 0.21}, {"member": "In:Ga:Zn = 2:2:1, cooled at 10 K/ps", "note": "Over 8 of 8 sites, with a standard error of about 0.04.", "r²SCAN": 0.09, "HSE06": 0.21, "DD-PBE0": 0.19, "HISS": 0.16, "HSE06, relaxed": 0.21}], "agreement": {"margin": 0.06, "all methods": {"on_each_member's_sign": {"agree": 2, "disagree": 0}, "on_each_pair's_order": {"agree": 0, "disagree": 0, "too_close_to_tell": 1}}, "HSE06 against r²SCAN": {"on_each_member's_sign": {"agree": 2, "disagree": 0}, "on_each_pair's_order": {"agree": 0, "disagree": 0, "too_close_to_tell": 1}, "mean_difference": 0.11, "mean_absolute_difference_as_percent_of_the_mean_size": 110.0, "mean_absolute_difference_in_changes_between_members_as_percent_of_their_mean_size": null}, "DD-PBE0 against r²SCAN": {"on_each_member's_sign": {"agree": 2, "disagree": 0}, "on_each_pair's_order": {"agree": 0, "disagree": 0, "too_close_to_tell": 1}, "mean_difference": 0.095, "mean_absolute_difference_as_percent_of_the_mean_size": 95.0, "mean_absolute_difference_in_changes_between_members_as_percent_of_their_mean_size": null}, "HISS against r²SCAN": {"on_each_member's_sign": {"agree": 2, "disagree": 0}, "on_each_pair's_order": {"agree": 0, "disagree": 0, "too_close_to_tell": 1}, "mean_difference": 0.06, "mean_absolute_difference_as_percent_of_the_mean_size": 60.0, "mean_absolute_difference_in_changes_between_members_as_percent_of_their_mean_size": null}, "HSE06, relaxed against r²SCAN": {"on_each_member's_sign": {"agree": 2, "disagree": 0}, "on_each_pair's_order": {"agree": 0, "disagree": 0, "too_close_to_tell": 1}, "mean_difference": 0.11, "mean_absolute_difference_as_percent_of_the_mean_size": 110.0, "mean_absolute_difference_in_changes_between_members_as_percent_of_their_mean_size": null}}}, {"quantity": "the mean over sites of the barrier of the lowest hop found at charge 0 (from H₂ to one H on metal and a hydroxyl), in eV", "methods_and_checks": ["Plane-wave PAW DFT, in periodic amorphous cells of about 72 metal atoms that a learned potential quenched and r²SCAN relaxed. r²SCAN found the structures, and the hybrids are single points there. DD-PBE0 has 1/ε∞ of exact exchange, and HISS is a double range-separated hybrid. \"HSE06, relaxed\" is no single point, but has each structure converged again in HSE06. At each charge DFT relaxed starting structures about the site, and for a full shell that stayed there a learned potential proposed more. The lowest form at the site was taken, which needn't be the lowest in the cell. Where hops were searched, it then settled, step by step, into any lower minimum that it reaches with its electrons kept, either over less than 0.2 eV or, if that minimum is no hop away, by a way no higher than its lowest hop. Values are for the settled form unless they say otherwise. Only intact H₂ was searched, and a split pair may lie lower. Its turning is treated as a harmonic vibration, which is crude in a wide void. A hop moves an O or H by over 1.5 Å to another site, or changes what an H is bonded to. It keeps any trapped electrons at every minimum and saddle on its way, and in r²SCAN has a barrier back of at least 0.15 eV. Its barrier is r²SCAN's highest saddle over the start, with no zero-point energy or correction for images. Where it has several, those within 0.1 eV of that one were tested too, and some lower ones, as where its prefactor is large. Its rate adds the waiting time over any of them that lengthens the wait by a quarter or more in some method. An untested one may still be the slowest. A rate is along that one way, and counts no time in any minimum but the start. A hop's end may fall further. A single hop may be undone, so these aren't the activation energies of diffusion. A hop is a site's lowest of its sort in r²SCAN, even where the defect would sooner ionise. A site has no value where none of that sort was converged, and may have none where its search suggests a lower one, so those that have one needn't be typical. Nor has it one in a method in which the hop is shallow, with a filled level at its start or a counted saddle over the conduction edge or within 0.3 eV of it. Two sites of a cell that give the same values, as where they lead to one form, count once. The methods share their sites, so they can agree on a difference that is only the sites' scatter, and the margin is only about one standard error of a difference. Against the RPA at the same structures, 36 barriers of defects with H were on average 12% lower in r²SCAN, and 7 to 8% in HSE06 and DD-PBE0, while HISS's scattered by 12%. For 24 of bare vacancies, the root mean square difference was 5% in HSE06 and DD-PBE0, 10% in r²SCAN and 14% in HISS. Converged again in cells eight times as large, in r²SCAN at the lower cutoff, 61 barriers moved by 0.10 eV (root mean square; 12% of their mean), and most where the defect rearranges the film widely. Nine more had saddles whose filled level lay over r²SCAN's conduction edge or within 0.3 eV of it, and at least four of those ionised. Even with their electrons kept at the defect, the nine fell by 25% on average (17% in HSE06 at those structures), and two by over 75%. We found no measured barrier or rate that is known to be this defect's, so these values are unchecked. Models of films' anneals and transistors' drift that were built on like calculations have missed their tests against measurements."], "members": [{"member": "In:Ga:Zn = 3:1:1, cooled at 10 K/ps", "note": "Over 8 of 8 sites, with a standard error of about 0.07.", "r²SCAN": 0.52, "HSE06": 0.56, "DD-PBE0": 0.57, "HISS": 0.68, "HSE06, relaxed": 0.56}, {"member": "In:Ga:Zn = 2:2:1, cooled at 10 K/ps", "note": "Over 8 of 8 sites, with a standard error of about 0.11.", "r²SCAN": 0.68, "HSE06": 0.7, "DD-PBE0": 0.71, "HISS": 0.79, "HSE06, relaxed": 0.7}], "agreement": {"margin": 0.15, "all methods": {"on_each_member's_sign": {"agree": 2, "disagree": 0}, "on_each_pair's_order": {"agree": 0, "disagree": 0, "too_close_to_tell": 1}}, "HSE06 against r²SCAN": {"on_each_member's_sign": {"agree": 2, "disagree": 0}, "on_each_pair's_order": {"agree": 0, "disagree": 0, "too_close_to_tell": 1}, "mean_difference": 0.03, "mean_absolute_difference_as_percent_of_the_mean_size": 5.0, "mean_absolute_difference_in_changes_between_members_as_percent_of_their_mean_size": 12.5}, "DD-PBE0 against r²SCAN": {"on_each_member's_sign": {"agree": 2, "disagree": 0}, "on_each_pair's_order": {"agree": 0, "disagree": 0, "too_close_to_tell": 1}, "mean_difference": 0.04, "mean_absolute_difference_as_percent_of_the_mean_size": 6.7, "mean_absolute_difference_in_changes_between_members_as_percent_of_their_mean_size": 12.5}, "HISS against r²SCAN": {"on_each_member's_sign": {"agree": 2, "disagree": 0}, "on_each_pair's_order": {"agree": 0, "disagree": 0, "too_close_to_tell": 1}, "mean_difference": 0.135, "mean_absolute_difference_as_percent_of_the_mean_size": 22.5, "mean_absolute_difference_in_changes_between_members_as_percent_of_their_mean_size": 31.3}, "HSE06, relaxed against r²SCAN": {"on_each_member's_sign": {"agree": 2, "disagree": 0}, "on_each_pair's_order": {"agree": 0, "disagree": 0, "too_close_to_tell": 1}, "mean_difference": 0.03, "mean_absolute_difference_as_percent_of_the_mean_size": 5.0, "mean_absolute_difference_in_changes_between_members_as_percent_of_their_mean_size": 12.5}}}, {"quantity": "the mean over sites of log10 of the rate per second of the lowest hop found at charge 0 (from H₂ to one H on metal and a hydroxyl), at 400 °C", "methods_and_checks": ["Plane-wave PAW DFT, in periodic amorphous cells of about 72 metal atoms that a learned potential quenched and r²SCAN relaxed. r²SCAN found the structures, and the hybrids are single points there. DD-PBE0 has 1/ε∞ of exact exchange, and HISS is a double range-separated hybrid. \"HSE06, relaxed\" is no single point, but has each structure converged again in HSE06. At each charge DFT relaxed starting structures about the site, and for a full shell that stayed there a learned potential proposed more. The lowest form at the site was taken, which needn't be the lowest in the cell. Where hops were searched, it then settled, step by step, into any lower minimum that it reaches with its electrons kept, either over less than 0.2 eV or, if that minimum is no hop away, by a way no higher than its lowest hop. Values are for the settled form unless they say otherwise. Only intact H₂ was searched, and a split pair may lie lower. Its turning is treated as a harmonic vibration, which is crude in a wide void. A hop moves an O or H by over 1.5 Å to another site, or changes what an H is bonded to. It keeps any trapped electrons at every minimum and saddle on its way, and in r²SCAN has a barrier back of at least 0.15 eV. Its barrier is r²SCAN's highest saddle over the start, with no zero-point energy or correction for images. Where it has several, those within 0.1 eV of that one were tested too, and some lower ones, as where its prefactor is large. Its rate adds the waiting time over any of them that lengthens the wait by a quarter or more in some method. An untested one may still be the slowest. A rate is along that one way, and counts no time in any minimum but the start. A hop's end may fall further. A single hop may be undone, so these aren't the activation energies of diffusion. A hop is a site's lowest of its sort in r²SCAN, even where the defect would sooner ionise. A site has no value where none of that sort was converged, and may have none where its search suggests a lower one, so those that have one needn't be typical. Nor has it one in a method in which the hop is shallow, with a filled level at its start or a counted saddle over the conduction edge or within 0.3 eV of it. Rates are from harmonic transition-state theory with quantum modes and no thermal expansion, times Skodje and Truhlar's tunnelling factor for a parabolic barrier. A prefactor is one saddle's rate divided by exp(−barrier/kT), so it includes the zero-point energy, which the barrier leaves out. Every method's rate has r²SCAN's prefactor, in which any other mode within 15 cm⁻¹ of zero counts as 15. Two sites of a cell that give the same values, as where they lead to one form, count once. The methods share their sites, so they can agree on a difference that is only the sites' scatter, and the margin is only about one standard error of a difference. Against the RPA at the same structures, 36 barriers of defects with H were on average 12% lower in r²SCAN, and 7 to 8% in HSE06 and DD-PBE0, while HISS's scattered by 12%. For 24 of bare vacancies, the root mean square difference was 5% in HSE06 and DD-PBE0, 10% in r²SCAN and 14% in HISS. Converged again in cells eight times as large, in r²SCAN at the lower cutoff, 61 barriers moved by 0.10 eV (root mean square; 12% of their mean), and most where the defect rearranges the film widely. Nine more had saddles whose filled level lay over r²SCAN's conduction edge or within 0.3 eV of it, and at least four of those ionised. Even with their electrons kept at the defect, the nine fell by 25% on average (17% in HSE06 at those structures), and two by over 75%. We found no measured barrier or rate that is known to be this defect's, so these values are unchecked. Models of films' anneals and transistors' drift that were built on like calculations have missed their tests against measurements."], "members": [{"member": "In:Ga:Zn = 3:1:1, cooled at 10 K/ps", "note": "Over 8 of 8 sites, with a standard error of about 0.48.", "r²SCAN": 8.7, "HSE06": 8.4, "DD-PBE0": 8.4, "HISS": 7.5, "HSE06, relaxed": 8.4}, {"member": "In:Ga:Zn = 2:2:1, cooled at 10 K/ps", "note": "Over 8 of 8 sites, with a standard error of about 0.76.", "r²SCAN": 7.3, "HSE06": 7.3, "DD-PBE0": 7.2, "HISS": 6.6, "HSE06, relaxed": 7.3}], "agreement": {"margin": 1.07, "all methods": {"on_each_member's_sign": {"agree": 2, "disagree": 0}, "on_each_pair's_order": {"agree": 0, "disagree": 0, "too_close_to_tell": 1}}, "HSE06 against r²SCAN": {"on_each_member's_sign": {"agree": 2, "disagree": 0}, "on_each_pair's_order": {"agree": 1, "disagree": 0}, "mean_difference": -0.15, "mean_absolute_difference_as_percent_of_the_mean_size": 1.9, "mean_absolute_difference_in_changes_between_members_as_percent_of_their_mean_size": 21.4}, "DD-PBE0 against r²SCAN": {"on_each_member's_sign": {"agree": 2, "disagree": 0}, "on_each_pair's_order": {"agree": 1, "disagree": 0}, "mean_difference": -0.2, "mean_absolute_difference_as_percent_of_the_mean_size": 2.5, "mean_absolute_difference_in_changes_between_members_as_percent_of_their_mean_size": 14.3}, "HISS against r²SCAN": {"on_each_member's_sign": {"agree": 2, "disagree": 0}, "on_each_pair's_order": {"agree": 0, "disagree": 0, "too_close_to_tell": 1}, "mean_difference": -0.95, "mean_absolute_difference_as_percent_of_the_mean_size": 11.9, "mean_absolute_difference_in_changes_between_members_as_percent_of_their_mean_size": 35.7}, "HSE06, relaxed against r²SCAN": {"on_each_member's_sign": {"agree": 2, "disagree": 0}, "on_each_pair's_order": {"agree": 1, "disagree": 0}, "mean_difference": -0.15, "mean_absolute_difference_as_percent_of_the_mean_size": 1.9, "mean_absolute_difference_in_changes_between_members_as_percent_of_their_mean_size": 21.4}}}, {"quantity": "the mean over sites of the barrier of the lowest hop found at charge 0 (H₂ moves to another place), in eV", "methods_and_checks": ["Plane-wave PAW DFT, in periodic amorphous cells of about 72 metal atoms that a learned potential quenched and r²SCAN relaxed. r²SCAN found the structures, and the hybrids are single points there. DD-PBE0 has 1/ε∞ of exact exchange, and HISS is a double range-separated hybrid. \"HSE06, relaxed\" is no single point, but has each structure converged again in HSE06. At each charge DFT relaxed starting structures about the site, and for a full shell that stayed there a learned potential proposed more. The lowest form at the site was taken, which needn't be the lowest in the cell. Where hops were searched, it then settled, step by step, into any lower minimum that it reaches with its electrons kept, either over less than 0.2 eV or, if that minimum is no hop away, by a way no higher than its lowest hop. Values are for the settled form unless they say otherwise. Only intact H₂ was searched, and a split pair may lie lower. Its turning is treated as a harmonic vibration, which is crude in a wide void. A hop moves an O or H by over 1.5 Å to another site, or changes what an H is bonded to. It keeps any trapped electrons at every minimum and saddle on its way, and in r²SCAN has a barrier back of at least 0.15 eV. Its barrier is r²SCAN's highest saddle over the start, with no zero-point energy or correction for images. Where it has several, those within 0.1 eV of that one were tested too, and some lower ones, as where its prefactor is large. Its rate adds the waiting time over any of them that lengthens the wait by a quarter or more in some method. An untested one may still be the slowest. A rate is along that one way, and counts no time in any minimum but the start. A hop's end may fall further. A single hop may be undone, so these aren't the activation energies of diffusion. A hop is a site's lowest of its sort in r²SCAN, even where the defect would sooner ionise. A site has no value where none of that sort was converged, and may have none where its search suggests a lower one, so those that have one needn't be typical. Nor has it one in a method in which the hop is shallow, with a filled level at its start or a counted saddle over the conduction edge or within 0.3 eV of it. Two sites of a cell that give the same values, as where they lead to one form, count once. The methods share their sites, so they can agree on a difference that is only the sites' scatter, and the margin is only about one standard error of a difference. Against the RPA at the same structures, 36 barriers of defects with H were on average 12% lower in r²SCAN, and 7 to 8% in HSE06 and DD-PBE0, while HISS's scattered by 12%. For 24 of bare vacancies, the root mean square difference was 5% in HSE06 and DD-PBE0, 10% in r²SCAN and 14% in HISS. Converged again in cells eight times as large, in r²SCAN at the lower cutoff, 61 barriers moved by 0.10 eV (root mean square; 12% of their mean), and most where the defect rearranges the film widely. Nine more had saddles whose filled level lay over r²SCAN's conduction edge or within 0.3 eV of it, and at least four of those ionised. Even with their electrons kept at the defect, the nine fell by 25% on average (17% in HSE06 at those structures), and two by over 75%. We found no measured barrier or rate that is known to be this defect's, so these values are unchecked. Models of films' anneals and transistors' drift that were built on like calculations have missed their tests against measurements."], "members": [{"member": "In:Ga:Zn = 3:1:1, cooled at 10 K/ps", "note": "Over 7 of 8 sites, with a standard error of about 0.21.", "r²SCAN": 1.05, "HSE06": 1.01, "DD-PBE0": 1.0, "HISS": 0.98, "HSE06, relaxed": 1.01}, {"member": "In:Ga:Zn = 2:2:1, cooled at 10 K/ps", "note": "Over 6 of 8 sites, with a standard error of about 0.05.", "r²SCAN": 0.62, "HSE06": 0.62, "DD-PBE0": 0.62, "HISS": 0.63, "HSE06, relaxed": 0.62}], "agreement": {"margin": 0.3, "all methods": {"on_each_member's_sign": {"agree": 2, "disagree": 0}, "on_each_pair's_order": {"agree": 1, "disagree": 0}}, "HSE06 against r²SCAN": {"on_each_member's_sign": {"agree": 2, "disagree": 0}, "on_each_pair's_order": {"agree": 1, "disagree": 0}, "mean_difference": -0.02, "mean_absolute_difference_as_percent_of_the_mean_size": 2.4, "mean_absolute_difference_in_changes_between_members_as_percent_of_their_mean_size": 9.3}, "DD-PBE0 against r²SCAN": {"on_each_member's_sign": {"agree": 2, "disagree": 0}, "on_each_pair's_order": {"agree": 1, "disagree": 0}, "mean_difference": -0.025, "mean_absolute_difference_as_percent_of_the_mean_size": 3.0, "mean_absolute_difference_in_changes_between_members_as_percent_of_their_mean_size": 11.6}, "HISS against r²SCAN": {"on_each_member's_sign": {"agree": 2, "disagree": 0}, "on_each_pair's_order": {"agree": 1, "disagree": 0}, "mean_difference": -0.03, "mean_absolute_difference_as_percent_of_the_mean_size": 4.8, "mean_absolute_difference_in_changes_between_members_as_percent_of_their_mean_size": 18.6}, "HSE06, relaxed against r²SCAN": {"on_each_member's_sign": {"agree": 2, "disagree": 0}, "on_each_pair's_order": {"agree": 1, "disagree": 0}, "mean_difference": -0.02, "mean_absolute_difference_as_percent_of_the_mean_size": 2.4, "mean_absolute_difference_in_changes_between_members_as_percent_of_their_mean_size": 9.3}}}, {"quantity": "the mean over sites of log10 of the rate per second of the lowest hop found at charge 0 (H₂ moves to another place), at 400 °C", "methods_and_checks": ["Plane-wave PAW DFT, in periodic amorphous cells of about 72 metal atoms that a learned potential quenched and r²SCAN relaxed. r²SCAN found the structures, and the hybrids are single points there. DD-PBE0 has 1/ε∞ of exact exchange, and HISS is a double range-separated hybrid. \"HSE06, relaxed\" is no single point, but has each structure converged again in HSE06. At each charge DFT relaxed starting structures about the site, and for a full shell that stayed there a learned potential proposed more. The lowest form at the site was taken, which needn't be the lowest in the cell. Where hops were searched, it then settled, step by step, into any lower minimum that it reaches with its electrons kept, either over less than 0.2 eV or, if that minimum is no hop away, by a way no higher than its lowest hop. Values are for the settled form unless they say otherwise. Only intact H₂ was searched, and a split pair may lie lower. Its turning is treated as a harmonic vibration, which is crude in a wide void. A hop moves an O or H by over 1.5 Å to another site, or changes what an H is bonded to. It keeps any trapped electrons at every minimum and saddle on its way, and in r²SCAN has a barrier back of at least 0.15 eV. Its barrier is r²SCAN's highest saddle over the start, with no zero-point energy or correction for images. Where it has several, those within 0.1 eV of that one were tested too, and some lower ones, as where its prefactor is large. Its rate adds the waiting time over any of them that lengthens the wait by a quarter or more in some method. An untested one may still be the slowest. A rate is along that one way, and counts no time in any minimum but the start. A hop's end may fall further. A single hop may be undone, so these aren't the activation energies of diffusion. A hop is a site's lowest of its sort in r²SCAN, even where the defect would sooner ionise. A site has no value where none of that sort was converged, and may have none where its search suggests a lower one, so those that have one needn't be typical. Nor has it one in a method in which the hop is shallow, with a filled level at its start or a counted saddle over the conduction edge or within 0.3 eV of it. Rates are from harmonic transition-state theory with quantum modes and no thermal expansion, times Skodje and Truhlar's tunnelling factor for a parabolic barrier. A prefactor is one saddle's rate divided by exp(−barrier/kT), so it includes the zero-point energy, which the barrier leaves out. Every method's rate has r²SCAN's prefactor, in which any other mode within 15 cm⁻¹ of zero counts as 15. Two sites of a cell that give the same values, as where they lead to one form, count once. The methods share their sites, so they can agree on a difference that is only the sites' scatter, and the margin is only about one standard error of a difference. Against the RPA at the same structures, 36 barriers of defects with H were on average 12% lower in r²SCAN, and 7 to 8% in HSE06 and DD-PBE0, while HISS's scattered by 12%. For 24 of bare vacancies, the root mean square difference was 5% in HSE06 and DD-PBE0, 10% in r²SCAN and 14% in HISS. Converged again in cells eight times as large, in r²SCAN at the lower cutoff, 61 barriers moved by 0.10 eV (root mean square; 12% of their mean), and most where the defect rearranges the film widely. Nine more had saddles whose filled level lay over r²SCAN's conduction edge or within 0.3 eV of it, and at least four of those ionised. Even with their electrons kept at the defect, the nine fell by 25% on average (17% in HSE06 at those structures), and two by over 75%. We found no measured barrier or rate that is known to be this defect's, so these values are unchecked. Models of films' anneals and transistors' drift that were built on like calculations have missed their tests against measurements."], "members": [{"member": "In:Ga:Zn = 3:1:1, cooled at 10 K/ps", "note": "Over 7 of 8 sites, with a standard error of about 1.90.", "r²SCAN": 4.1, "HSE06": 4.4, "DD-PBE0": 4.4, "HISS": 4.6, "HSE06, relaxed": 4.4}, {"member": "In:Ga:Zn = 2:2:1, cooled at 10 K/ps", "note": "Over 6 of 8 sites, with a standard error of about 0.58.", "r²SCAN": 7.8, "HSE06": 7.9, "DD-PBE0": 7.9, "HISS": 7.8, "HSE06, relaxed": 7.9}], "agreement": {"margin": 2.69, "all methods": {"on_each_member's_sign": {"agree": 2, "disagree": 0}, "on_each_pair's_order": {"agree": 1, "disagree": 0}}, "HSE06 against r²SCAN": {"on_each_member's_sign": {"agree": 2, "disagree": 0}, "on_each_pair's_order": {"agree": 1, "disagree": 0}, "mean_difference": 0.2, "mean_absolute_difference_as_percent_of_the_mean_size": 3.4, "mean_absolute_difference_in_changes_between_members_as_percent_of_their_mean_size": 5.4}, "DD-PBE0 against r²SCAN": {"on_each_member's_sign": {"agree": 2, "disagree": 0}, "on_each_pair's_order": {"agree": 1, "disagree": 0}, "mean_difference": 0.2, "mean_absolute_difference_as_percent_of_the_mean_size": 3.4, "mean_absolute_difference_in_changes_between_members_as_percent_of_their_mean_size": 5.4}, "HISS against r²SCAN": {"on_each_member's_sign": {"agree": 2, "disagree": 0}, "on_each_pair's_order": {"agree": 1, "disagree": 0}, "mean_difference": 0.25, "mean_absolute_difference_as_percent_of_the_mean_size": 4.2, "mean_absolute_difference_in_changes_between_members_as_percent_of_their_mean_size": 13.5}, "HSE06, relaxed against r²SCAN": {"on_each_member's_sign": {"agree": 2, "disagree": 0}, "on_each_pair's_order": {"agree": 1, "disagree": 0}, "mean_difference": 0.2, "mean_absolute_difference_as_percent_of_the_mean_size": 3.4, "mean_absolute_difference_in_changes_between_members_as_percent_of_their_mean_size": 5.4}}}]}